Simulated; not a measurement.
{"formula": "Y2Co3Ru3B4", "space_group": "P2/m", "property": "magnetic ground state among collinear orders", "method": {"name": "r²SCAN", "program": "dft", "known_error": "On metals of V to Ni other than oxides and halides in our tests, it told rightly whether a magnet has a net moment or is an antiferromagnet in 82 of 96, made strong magnets' net moments 14% too large on average, and gave moments to 13 of 22 that have no magnetic order. Its competing phases and elements may have used any of our builds. Put on one zero, their energies agreed within 0.13 meV per atom in nine of ten, but about one magnetic run in fifty ended in another state."}, "notes": ["The moments are spins alone, and a site's is that within a sphere whose radius is about 0.4 of its atom's shortest bond.", "A label such as Co1 counts that element's sites, in the structure's order.", "Moments that are too large can reverse the polarisation's sign, as they do in iron.", "r²SCAN puts the magnetic metals Cr, Fe and Co too low in energy beside many of their compounds, so one that has been made can seem unstable, most of all where that element is among its competing phases.", "In our tests r²SCAN made most magnetic metals' net moments too large, a few by over half. A weak moment can be several times too large, and even a large one may not be real."], "caution": "Some of these results are doubtful; see the notes after them.", "structure": {"cell": {"a": 5.127, "b": 3.012, "c": 9.339, "beta": 92.09}, "sites": [["Y", "2m", 0.2623, 0, 0.2421], ["Co", "1b", 0, 0.5, 0], ["Co", "1e", 0.5, 0.5, 0], ["Co", "1f", 0, 0.5, 0.5], ["Ru", "1h", 0.5, 0.5, 0.5], ["Ru", "2n", 0.2331, 0.5, 0.7552], ["B", "2m", 0.2432, 0, 0.5863], ["B", "2m", 0.2451, 0, 0.9258]], "relaxed_in": "r²SCAN", "starting_structure": "a calculated one, made by putting other elements into a structure from the Materials Project or the Crystallography Open Database and relaxing it with the learned potential PET-OMat"}, "values": {"magnetic_order": "ferrimagnetic", "kind_of_order_is_decided_in_this_method": true, "net_moment_μB_per_formula_unit": 0.99, "magnetisation_T": 0.08, "site_moments_μB": {"Y": -0.03, "Co1": 0.74, "Co2": -0.72, "Co3": 1.17, "Ru1": 0.03, "B1": -0.03}, "spin_polarisation_at_fermi_level_percent": -7, "list_of_orders": [{"order": "the ground state's order (spins opposed in all of the Co1–Co2 pairs at 2.56 Å, none of the Co1–Co3 pairs at 4.66 Å and all of the Co2–Co3 pairs at 5.23 Å)", "energy_meV_per_magnetic_atom": -6.7}, {"order": "spins opposed in all of the Co1–Co2 pairs at 2.56 Å, all of the Co1–Co3 pairs at 4.66 Å and none of the Co2–Co3 pairs at 5.23 Å", "energy_meV_per_magnetic_atom": -0.7}, {"order": "spins opposed in all of the Co1–Co2 pairs at 2.56 Å, half of the Co1–Co3 pairs at 4.66 Å and half of the Co2–Co3 pairs at 5.23 Å", "energy_meV_per_magnetic_atom": -0.6}, {"order": "parallel spins", "energy_meV_per_magnetic_atom": 0}]}, "ground_state": {"method": "r²SCAN", "program": "dft", "energy_above_hull_meV_per_atom": 36}, "notes_on_the_results": {"notes": ["By their coarse meshes of k-points, the list's energies can be several meV off.", "The polarisation is averaged over about 0.1 eV, and is negative since it favours the minority spin.", "Spins are opposed in all of the Co1–Co2 pairs at 2.56 Å and in none of the Co1–Co1 pairs at 3.01 Å.", "This is the lowest state found from 22 collinear starts. The list's distances and energies, per Co, are from rougher runs with fewer k-points, on the structure relaxed from parallel spins. With the two compared states relaxed and with the full k-points, this state lies 6.1 meV per Co below parallel spins. The list leaves out further states, from +1.2 up."]}}